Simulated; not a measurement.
{"material": "amorphous SiO₂/largely crystalline HfO₂ with an oxide layer of 50% Ce and 50% Sr", "family": "dipole layers between amorphous silica and largely crystalline hafnia", "design": {"dopant": "Sr", "codopant": "Ce", "share": 50}, "added_cations_1e14_per_cm2": {"Ce": 3.63, "Sr": 3.63}, "method": "Learned potentials made this structure. NEP89 quenched the two films, and PET-MAD relaxed them, and then, with every mass set to 25 u, melted the middle of the stack at 5000 K, held it at 3200 K for 4.5 ps, cooled it to 1400 K in 9 ps and then to 100 K, and relaxed it. r²SCAN at 500 eV (PAW, Γ point, dipole correction) then relaxed it for up to 12 steps, towards 0.12 eV/Å. Atoms tagged 0 stayed where the potentials put them, and those tagged 2 moved as one body. The undoped stacks' and crystalline oxides' values were calculated beforehand in the DFT code, with the same PAW files. A threshold shift is the vacuum step of a blank, which is the same stack with a layer of HfO₂, less this stack's.", "check_against_measurements": "This method missed its check: for six elements, differences between mean shifts were 0.32 V off, where 0.25 was allowed and predicting no change gives 0.44. That supports a large change's direction, and not its size. The other quantities are unchecked. No measured shift was compared for Ce. Measured with Sr alone, in other stacks: the most negative of five caps of unknown dose (Kirsch et al., Applied Physics Letters, 2008), whose shifts were 0.25 to 0.6 V in size (Sivasubramani et al., VLSI Symposium 2007).", "limits": "There is no silicon channel, gate metal or fixed charge, and the layer was put at the interface by hand. The potentials have no explicit long-range electrostatics. PET-MAD's energies favour large dipoles more than r²SCAN's do, so it probably exaggerates differences between layers. The slab's free faces can set its gap. The melt's height is fixed by an assumed volume for each oxide, which the added thickness mostly repeats.", "note": "This is one small glass. Its step scatters from glass to glass by 0.6 to 1.2 V, depending on the layer, so only the mean of many is a prediction. A state's shares are as the DFT code divides it among the atoms, and another division would give other shares.", "zero_of_the_shifts": "The blank only adds HfO₂ to HfO₂, which should shift nothing, yet its vacuum step lies 0.26 ± 0.05 V from that of the stack with no layer, for an unknown cause. So the zero of these shifts is unsure by about that much, and those from the blank were mostly more negative than the measured ones.", "threshold_shift_of_all_cells_V": {"mean": -0.709, "standard_error": 0.071, "cells": 123, "mean_from_the_stack_with_no_layer": -0.44}, "r2SCAN": {"vacuum_step_hafnia_less_silica_eV": -2.2, "slab_gap_eV": 1.453, "highest_filled_state_shares": {"O": 0.73, "Si": 0.01, "Hf": 0.01, "Ce": 0.23, "Sr": 0.01}, "lowest_empty_state_shares": {"O": 0.03, "Si": 0.0, "Hf": 0.0, "Ce": 0.97, "Sr": 0.0}, "threshold_shift_V": 0.831, "largest_force_left_eV_per_angstrom": 0.29, "dopants": {"Ce": {"effective_coordination_number": 3.89, "oxygen_bond_angstrom": 2.116, "share_of_its_oxygens_on_Si": 0.25, "share_of_its_oxygens_on_Hf": 0.69}, "Sr": {"effective_coordination_number": 5.44, "oxygen_bond_angstrom": 2.551, "share_of_its_oxygens_on_Si": 0.55, "share_of_its_oxygens_on_Hf": 0.65}}, "Si_O_Si_bridges": 40, "oxygens_on_one_Si": 17, "O_O_bonds": 0}, "structure_from_the_learned_potentials": {"cell_angstrom": [10.5, 10.5, 29.0], "elements": "O O Si O O O O Si Si O O Si O O O Si O O Si Si Si O O Si O O O Si O O Si Si O O O O O Si Si O O O Si Si O O Si O O Si O O O O O O O O O Si O Si Si O O O O Si Si O O Si Hf O O O Hf Hf O O O Hf O Hf O Hf Hf O O Hf Hf O O O O Hf O O O O Hf Hf O Hf Hf O O O O O O O O O Hf Hf Hf Hf O O O O O Hf O O Hf O O O O Hf O O O Hf Hf O O O Hf O O O O Ce Ce O O Sr O Sr O Sr Ce O O O O O Ce O Sr O", "tags": "10001011101011000110110111110011001110110101000100010101111001010000100011221212111121222222212221121212211211221112122212211111111212221122122111111111111111111111", "positions_angstrom": [[8.278, 4.688, 11.095], [0.514, 7.755, 7.836], [7.578, 5.099, 5.875], [5.448, 2.96, 7.229], [6.191, 6.55, 9.74], [6.96, 9.418, 5.658], [9.384, 6.096, 12.884], [6.998, 4.566, 12.185], [3.138, 0.19, 9.356], [1.35, 4.02, 5.291], [10.164, 0.971, 15.28], [0.034, 3.964, 6.275], [2.052, 0.541, 10.499], [6.45, 6.117, 12.271], [3.249, 5.728, 5.521], [6.077, 6.374, 8.129], [7.47, 6.648, 5.301], [9.767, 6.28, 9.475], [9.166, 1.142, 10.034], [3.808, 7.034, 6.285], [4.126, 4.011, 11.102], [7.832, 2.101, 9.78], [5.039, 7.69, 5.456], [0.832, 2.142, 15.287], [1.506, 7.562, 11.571], [8.216, 10.262, 10.267], [5.602, 3.846, 11.748], [6.744, 7.228, 11.13], [6.71, 7.757, 7.562], [0.316, 5.029, 7.466], [6.99, 0.696, 9.568], [5.056, 9.92, 11.294], [4.504, 6.445, 7.659], [2.979, 3.756, 7.362], [7.623, 3.792, 13.443], [4.181, 9.601, 9.978], [8.378, 7.43, 11.096], [4.164, 3.02, 8.186], [9.345, 5.964, 11.064], [10.118, 1.335, 11.28], [4.05, 3.232, 5.038], [1.929, 6.112, 9.326], [5.555, 2.891, 5.623], [8.909, 6.944, 14.188], [9.461, 0.794, 8.469], [3.743, 1.508, 8.594], [9.966, 0.881, 6.939], [5.868, 0.709, 10.71], [0.534, 10.145, 6.627], [2.902, 4.169, 5.771], [2.411, 9.718, 8.366], [3.266, 5.397, 11.426], [6.595, 4.036, 5.111], [4.137, 10.485, 12.496], [0.008, 2.388, 6.663], [1.605, 5.68, 16.617], [1.247, 10.05, 13.042], [0.461, 5.21, 11.273], [6.001, 8.622, 11.586], [0.559, 6.25, 8.477], [9.084, 4.483, 5.709], [3.038, 5.59, 17.372], [1.488, 8.949, 7.281], [4.407, 3.902, 9.503], [8.576, 0.774, 6.129], [6.12, 1.372, 5.448], [6.996, 5.216, 7.41], [7.029, 0.372, 6.384], [1.839, 6.074, 10.963], [2.605, 8.134, 6.395], [6.599, 0.377, 8.008], [6.583, 7.89, 5.937], [4.263, 3.977, 19.879], [2.978, 9.04, 20.218], [6.536, 5.565, 23.954], [1.617, 0.317, 22.148], [7.055, 2.146, 18.417], [2.728, 9.064, 22.43], [4.147, 5.746, 16.229], [9.394, 3.815, 21.949], [3.049, 7.055, 18.272], [1.948, 9.003, 18.344], [8.318, 5.446, 20.401], [9.544, 3.824, 19.712], [4.093, 2.067, 23.918], [10.3, 4.941, 16.861], [0.141, 0.314, 23.535], [4.147, 0.318, 21.954], [9.342, 2.067, 23.909], [2.731, 2.067, 22.439], [7.978, 5.564, 22.426], [9.341, 5.57, 23.905], [6.537, 9.06, 23.954], [3.031, 2.1, 20.163], [1.285, 2.065, 23.962], [5.392, 0.311, 23.539], [4.144, 3.814, 21.955], [7.885, 7.344, 18.276], [1.55, 8.64, 16.394], [6.863, 3.812, 22.147], [9.186, 7.162, 19.724], [5.391, 7.312, 23.532], [3.186, 0.261, 18.236], [5.392, 3.813, 23.54], [7.98, 2.064, 22.432], [3.064, 5.578, 20.443], [3.168, 4.121, 18.159], [1.614, 3.815, 22.148], [8.022, 9.276, 16.242], [5.483, 8.91, 19.691], [9.391, 7.314, 21.943], [6.864, 0.313, 22.144], [0.711, 0.255, 18.087], [5.694, 8.331, 16.921], [6.146, 8.769, 15.054], [0.139, 3.815, 23.537], [4.325, 7.21, 19.883], [2.728, 5.566, 22.432], [1.283, 5.567, 23.956], [9.395, 0.318, 21.947], [6.088, 0.201, 14.824], [4.142, 7.312, 21.948], [6.536, 2.061, 23.958], [4.484, 0.314, 19.754], [8.212, 9.084, 20.223], [10.239, 5.709, 18.784], [1.738, 2.018, 18.496], [8.244, 2.189, 20.232], [1.722, 5.593, 13.865], [7.345, 7.287, 14.414], [0.347, 2.071, 20.05], [0.139, 7.314, 23.529], [8.306, 0.486, 18.114], [1.61, 7.315, 22.137], [4.094, 9.063, 23.904], [7.978, 9.064, 22.424], [2.495, 1.104, 12.335], [5.516, 2.356, 19.737], [6.862, 7.314, 22.137], [1.286, 9.062, 23.954], [7.005, 9.18, 18.189], [9.343, 9.065, 23.9], [4.092, 5.567, 23.91], [0.414, 3.427, 18.076], [5.802, 0.432, 18.192], [0.003, 9.16, 11.866], [9.709, 0.252, 19.758], [0.213, 8.516, 19.197], [4.322, 8.189, 14.39], [7.732, 1.969, 14.96], [6.256, 2.787, 16.72], [6.546, 5.643, 16.982], [9.728, 8.39, 14.018], [4.43, 1.24, 16.21], [10.05, 9.46, 16.047], [8.35, 3.807, 18.053], [3.226, 2.802, 11.654], [1.538, 2.161, 13.822], [2.004, 1.998, 16.393], [10.374, 3.478, 15.388], [2.729, 6.961, 14.575], [9.334, 6.21, 15.604], [10.182, 3.649, 12.846], [5.378, 5.584, 19.282]]}, "structure_after_r2SCAN": {"cell_angstrom": [10.5, 10.5, 29.0], "elements": "O O Si O O O O Si Si O O Si O O O Si O O Si Si Si O O Si O O O Si O O Si Si O O O O O Si Si O O O Si Si O O Si O O Si O O O O O O O O O Si O Si Si O O O O Si Si O O Si Hf O O O Hf Hf O O O Hf O Hf O Hf Hf O O Hf Hf O O O O Hf O O O O Hf Hf O Hf Hf O O O O O O O O O Hf Hf Hf Hf O O O O O Hf O O Hf O O O O Hf O O O Hf Hf O O O Hf O O O O Ce Ce O O Sr O Sr O Sr Ce O O O O O Ce O Sr O", "tags": "10001011101011000110110111110011001110110101000100010101111001010000100011221212111121222222212221121212211211221112122212211111111212221122122111111111111111111111", "positions_angstrom": [[8.398, 4.672, 11.205], [0.514, 7.755, 7.836], [7.578, 5.099, 5.875], [5.448, 2.96, 7.229], [6.208, 6.49, 9.749], [6.96, 9.418, 5.658], [9.565, 6.328, 12.877], [7.108, 4.563, 12.264], [3.163, 0.185, 9.353], [1.35, 4.02, 5.291], [10.392, 0.842, 15.417], [0.034, 3.964, 6.275], [2.164, 0.633, 10.544], [6.547, 6.112, 12.329], [3.249, 5.728, 5.521], [6.077, 6.374, 8.129], [7.47, 6.648, 5.301], [9.796, 6.254, 9.489], [9.132, 0.662, 10.035], [3.808, 7.034, 6.285], [4.244, 3.93, 11.148], [7.955, 1.832, 10.055], [5.039, 7.69, 5.456], [1.033, 2.026, 15.364], [1.736, 7.521, 11.553], [8.022, 9.925, 10.0], [5.741, 3.832, 11.769], [6.78, 7.18, 11.124], [6.71, 7.757, 7.562], [0.316, 5.029, 7.466], [6.939, 0.602, 9.58], [5.06, 9.834, 11.288], [4.504, 6.445, 7.659], [2.979, 3.756, 7.362], [7.743, 3.864, 13.565], [4.163, 9.547, 9.978], [8.406, 7.384, 11.072], [4.164, 3.02, 8.186], [9.404, 5.96, 11.063], [10.105, 0.428, 11.277], [4.05, 3.232, 5.038], [1.948, 6.092, 9.302], [5.555, 2.891, 5.623], [9.081, 6.939, 14.303], [9.461, 0.794, 8.469], [3.743, 1.508, 8.594], [9.966, 0.881, 6.939], [5.822, 0.662, 10.725], [0.534, 10.145, 6.627], [2.902, 4.169, 5.771], [2.411, 9.718, 8.366], [3.332, 5.293, 11.402], [6.595, 4.036, 5.111], [4.206, 10.365, 12.548], [0.008, 2.388, 6.663], [1.84, 5.602, 16.722], [1.489, 9.888, 13.164], [0.535, 5.24, 11.291], [6.009, 8.55, 11.578], [0.559, 6.25, 8.477], [9.084, 4.483, 5.709], [3.302, 5.534, 17.419], [1.488, 8.949, 7.281], [4.453, 3.827, 9.541], [8.576, 0.774, 6.129], [6.12, 1.372, 5.448], [6.996, 5.216, 7.41], [7.029, 0.372, 6.384], [1.95, 6.023, 10.932], [2.605, 8.134, 6.395], [6.599, 0.377, 8.008], [6.583, 7.89, 5.937], [4.658, 3.972, 19.909], [3.371, 9.028, 20.258], [6.951, 5.547, 24.004], [2.032, 0.299, 22.198], [7.473, 2.124, 18.419], [3.143, 9.046, 22.48], [4.379, 5.689, 16.247], [9.808, 3.797, 21.999], [3.362, 7.013, 18.306], [2.314, 8.992, 18.403], [8.685, 5.45, 20.445], [9.936, 3.81, 19.808], [4.508, 2.049, 23.968], [10.507, 4.848, 16.984], [0.556, 0.295, 23.585], [4.562, 0.3, 22.004], [9.757, 2.048, 23.959], [3.146, 2.048, 22.488], [8.393, 5.546, 22.476], [9.756, 5.551, 23.955], [6.952, 9.042, 24.004], [3.448, 2.066, 20.209], [1.7, 2.047, 24.012], [5.807, 0.293, 23.589], [4.559, 3.796, 22.004], [8.508, 7.457, 18.141], [1.72, 8.567, 16.517], [7.278, 3.794, 22.197], [9.601, 7.151, 19.767], [5.806, 7.294, 23.582], [3.576, 0.235, 18.259], [5.806, 3.795, 23.59], [8.394, 2.046, 22.481], [3.461, 5.564, 20.487], [3.504, 4.066, 18.211], [2.029, 3.797, 22.198], [8.143, 9.426, 16.231], [5.86, 8.888, 19.763], [9.806, 7.295, 21.992], [7.279, 0.295, 22.194], [1.092, 0.222, 18.189], [6.009, 8.211, 17.072], [6.281, 8.761, 15.173], [0.554, 3.796, 23.587], [4.671, 7.186, 19.903], [3.143, 5.548, 22.482], [1.698, 5.549, 24.006], [9.81, 0.3, 21.997], [6.178, 0.186, 14.881], [4.557, 7.294, 21.998], [6.951, 2.043, 24.008], [4.852, 0.299, 19.79], [8.572, 9.036, 20.278], [10.647, 5.667, 18.903], [2.1, 2.006, 18.563], [8.64, 2.167, 20.26], [1.804, 5.676, 13.925], [7.526, 7.279, 14.561], [0.761, 2.037, 20.148], [0.554, 7.296, 23.579], [8.719, 0.417, 18.172], [2.025, 7.297, 22.187], [4.509, 9.044, 23.954], [8.393, 9.045, 22.474], [2.618, 1.022, 12.398], [5.93, 2.401, 19.71], [7.277, 7.296, 22.187], [1.7, 9.043, 24.004], [7.333, 9.146, 18.276], [9.758, 9.047, 23.949], [4.507, 5.549, 23.959], [0.777, 3.399, 18.182], [6.195, 0.424, 18.255], [0.185, 8.911, 12.104], [10.091, 0.23, 19.835], [0.622, 8.513, 19.335], [4.504, 8.161, 14.549], [7.948, 1.821, 14.823], [6.705, 2.754, 16.717], [6.843, 5.626, 16.86], [9.97, 8.337, 14.326], [4.726, 1.405, 16.261], [10.194, 9.421, 16.336], [8.754, 3.836, 18.109], [3.42, 2.732, 11.826], [1.584, 2.106, 13.842], [2.256, 1.914, 16.419], [10.598, 3.355, 15.584], [2.826, 7.01, 14.761], [9.519, 5.974, 15.555], [10.495, 4.055, 13.241], [5.734, 5.587, 19.268]]}, "run_times": ["melt and quench of 2 cells with the learned potential PET-MAD, 64 runs (164 atoms): 2,319 to 6,924 s each on 4 vCPUs (AMD EPYC, Intel Xeon).", "r²SCAN relaxation, 128 runs (164 atoms): 512 to 8,379 s each on 16 vCPUs (AMD EPYC, Intel Xeon).", "HSE06 single point, 4 runs (164 atoms): 915 to 1,430 s each on 16 vCPUs (Intel Xeon)."]}